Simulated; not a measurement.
{"formula": "TaV8W3", "space_group": "P3m1", "property": "electric field gradients and quadrupole couplings", "method": {"name": "r²SCAN", "program": "dft", "known_error": "In our tests on 74 crystals, 83 quadrupole couplings of various elements lay typically 10% from the measured ones, and within 25% four times in five, though small ones can be far off."}, "notes": ["The gradients are for atoms at rest. Vzz is the tensor's principal value of largest size. A coupling is the size of eQVzz/h, for the isotope's tabulated quadrupole moment Q (Stone, IAEA, INDC(NDS)-0833, 2021). A site's number counts its element's sites in the structure's order.", "Spin–orbit coupling is left out, which can move the gradients at and beside Ta and W. In our tests it moved some heavy elements' by next to nothing, and Bi's in Bi₂Se₃ by over half.", "We haven't compared a gradient at W1, W2 and W3 with measurement, so the known error doesn't cover it."], "caution": "Some of these results are doubtful; see the notes after them.", "values": {"sites": {"Ta": {"Vzz_1e21_V_per_m2": 4.03, "asymmetry": 0.0, "isotope": "181Ta", "quadrupole_coupling_size_MHz": 309, "highest_NQR_line_MHz": 66.2}, "V1": {"Vzz_1e21_V_per_m2": 0.6, "asymmetry": 0.0, "Vzz_axis": "along c", "isotope": "51V", "quadrupole_coupling_size_MHz": 0.758, "highest_NQR_line_MHz": 0.163}, "V2": {"Vzz_1e21_V_per_m2": 1.0, "asymmetry": 0.0, "Vzz_axis": "along c", "isotope": "51V", "quadrupole_coupling_size_MHz": 1.26, "highest_NQR_line_MHz": 0.27}, "V3": {"Vzz_1e21_V_per_m2": 1.68, "asymmetry": 0.25, "Vzz_axis": "at 31° to its shortest bond (to V)", "isotope": "51V", "quadrupole_coupling_size_MHz": 2.11, "highest_NQR_line_MHz": 0.449}, "V4": {"Vzz_1e21_V_per_m2": 1.83, "asymmetry": 0.19, "Vzz_axis": "at 30° to its shortest bond (to V)", "isotope": "51V", "quadrupole_coupling_size_MHz": 2.3, "highest_NQR_line_MHz": 0.491}, "W1": {"Vzz_1e21_V_per_m2": -0.1, "asymmetry": 0.0}, "W2": {"Vzz_1e21_V_per_m2": 4.08, "asymmetry": 0.0}, "W3": {"Vzz_1e21_V_per_m2": 1.16, "asymmetry": 0.0}}}, "structure": {"cell": {"a": 4.954, "c": 8.072}, "sites": [["Ta", "1a", 0, 0, 0], ["V", "1b", "1/3", "2/3", 0.0621], ["V", "1b", "1/3", "2/3", 0.5612], ["V", "3d", 0.164, 0.836, 0.3142], ["V", "3d", 0.5026, 0.4974, 0.8093], ["W", "1a", 0, 0, 0.6219], ["W", "1c", "2/3", "1/3", 0.1235], ["W", "1c", "2/3", "1/3", 0.5011]], "relaxed_in": "r²SCAN", "starting_structure": "a calculated one from the Alexandria database"}, "ground_state": {"method": "r²SCAN", "program": "dft", "energy_above_hull_meV_per_atom": 26, "magnetic_order": "none"}, "notes_on_the_results": {"notes": ["At V2, a coarser mesh of k-points changes the gradient by 6%.", "By Löwdin's projections, V2's d orbitals hold 4.03 electrons, and dxy + dx²−y² − (dxz + dyz)/2 − dz² is −0.27, with z along the axis of Vzz; V3's d orbitals hold 4.03 electrons, and dxy + dx²−y² − (dxz + dyz)/2 − dz² is −0.21, with z along the axis of Vzz; V4's d orbitals hold 4.03 electrons, and dxy + dx²−y² − (dxz + dyz)/2 − dz² is −0.19, with z along the axis of Vzz. These counts move charge from anions to cations, so they compare only between sites with like neighbours, and to about 0.03 electron. A positive imbalance makes Vzz more positive, but uneven p orbitals, which aren't counted, often outweigh it.", "At Ta, W1, W2 and W3, a coarser mesh of k-points may change the gradient by up to a quarter, or by 0.04 × 10²¹ V/m² where it is small."]}, "run_times": {"this_property": ["r²SCAN single point with electric field gradients (12 atoms, 1,352 k-points): 23 s on 16 vCPUs (AMD EPYC).", "r²SCAN single point with electric field gradients (12 atoms, 600 k-points): 42 s on 4 vCPUs (AMD EPYC).", "r²SCAN single point (12 atoms, 600 k-points): 48 s on 4 vCPUs (AMD EPYC).", "Together these used 12 vCPU-minutes."]}}